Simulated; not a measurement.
{"formula": "Ag2HgSnF8", "space_group": "P2/m", "property": "orbital make-up of the electronic states", "method": {"name": "r²SCAN, with Löwdin's projections of the states", "program": "our DFT code", "known_error": "In our tests on 61 crystals, our DFT code and VASP agreed within 0.05 eV on a centre and 1 point on a share nine times in ten, but another choice of orbitals often changes a share by 10 to 60% of itself, and typically moves a centre by 0.1 eV, or by 0.3 for an early metal's d and 0.7 for a metal's p."}, "notes": ["Our DFT code projects the states on free atoms' orbitals, made orthogonal by Löwdin's method, and our own script averages over energy, so counts and shares are approximate.", "A shell's centre is the mean energy of the middle 80% of its filled states, over all its element's atoms, and its marks are the means around their 10% and 90% points. Its count includes its share of the bonds, so a formally empty shell has one too.", "What a shell has below the lowest energy that is counted, as in the 2s bands of N, O and F, is left out, so its count can be short.", "Energies are from the valence-band top, and states are counted down to −12 eV, or −17 for Hg 5d and Sn 5s. A shell may have gaps between its marks, so its centre is a mean and needn't be a level. Weight in a distant band can pull a mark far out, and the centre too.", "The shares of the highest filled and the lowest empty state are means over any states that are degenerate with them. Those within 0.3 eV can differ, since a flatter band nearby can outweigh that state.", "These states are calculated without spin–orbit coupling, which would split Hg 5d and Sn 5p.", "The remaining notes are on the crystal's structure and ground state.", "r²SCAN puts Cu's and Ag's filled d levels too high, so such a compound's gap is typically 1 to 2 eV too narrow, and can close."], "caution": "Some of these results are doubtful; see the notes after them.", "structure": {"cell": {"a": 4.941, "b": 7.449, "c": 5.289, "beta": 93.52}, "sites": [["Ag", "2i", 0, 0.2542, 0], ["Hg", "1g", 0.5, 0, 0.5], ["Sn", "1h", 0.5, 0.5, 0.5], ["F", "2m", 0.1767, 0, 0.2449], ["F", "2n", 0.1667, 0.5, 0.2753], ["F", "4o", 0.3588, 0.3043, 0.7103]], "relaxed_in": "r²SCAN", "starting_structure": "a calculated one from the Alexandria database"}, "values": {"filled_shells": {"Ag 4d": {"electrons_per_atom": 9.9, "centre_eV": -0.74, "lower_mark_eV": -2.1, "upper_mark_eV": -0.2}, "Hg 5d": {"electrons_per_atom": 9.8, "centre_eV": -5.7, "lower_mark_eV": -7.0, "upper_mark_eV": -3.1}, "Sn 5s": {"electrons_per_atom": 0.5, "centre_eV": -8.03, "lower_mark_eV": -8.1, "upper_mark_eV": -6.7}, "Sn 5p": {"electrons_per_atom": 0.7, "centre_eV": -5.66, "lower_mark_eV": -6.2, "upper_mark_eV": -3.9}, "F 2p": {"electrons_per_atom": 5.6, "centre_eV": -4.24, "lower_mark_eV": -6.3, "upper_mark_eV": -2.9}}, "shares_within_0.3_eV_of_the_valence_band_top_percent": {"Ag 4d": 83, "F 2p": 15, "the rest": 1}, "shares_within_0.3_eV_of_the_conduction_band_bottom_percent": {"F 2p": 12, "Sn 5s": 7, "Hg 5d": 5, "Ag 4d": 1, "the rest": 75}, "shares_of_the_highest_filled_state_percent": {"Ag 4d": 79, "F 2p": 20, "Hg 5d": 1}, "shares_of_the_lowest_empty_state_percent": {"F 2p": 10, "Sn 5s": 7, "Hg 5d": 5, "Ag 4d": 1, "the rest": 77}}, "ground_state": {"method": "r²SCAN", "program": "our DFT code", "energy_above_hull_meV_per_atom": 23, "magnetic_order": "none"}, "notes_on_the_results": {"notes": ["The rest of the states lies in shells that aren't named, such as most elements' outer s, or in no orbital, as between the atoms. At the conduction-band bottom it is so large that the named shells are a poor description. Most metals' empty p shells aren't projected on, so their neighbours' counts and shares take in part of that weight."]}, "run_times": {"this_property": ["Our DFT code, r²SCAN single point with density of states (12 atoms, 100 k-points, 968-point k-mesh for the density of states): 26 s on 16 vCPUs (Intel Xeon)."]}}